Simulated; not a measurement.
{"formula": "MgP4O11", "space_group": "P2_1/c", "property": "Seebeck coefficient against doping and temperature", "of": {"carriers": "electrons"}, "method": {"name": "Boltzmann equation at a constant relaxation time, on HSE06's bands with spin–orbit coupling, as our own script fitted them to its levels and r²SCAN's", "program": "The DFT code and BoltzTraP2 26.3.1", "known_error": "In our only tests with gaps over 1 eV in r²SCAN, on three oxides and TiCoSb, whose gaps reach 2.2 eV, it fell short of all 14 measured coefficients, typically by a third. Our checks add no k-points between the lines that a note describes, so a value can occasionally be off by several times what they show, above all where many bands cross near an edge, as in a supercell."}, "notes": ["Each mass is that of one parabolic band with as many electrons and the same conductivity or Seebeck coefficient.", "The values without an axis are for grains of all orientations side by side. In so low a symmetry the axes are the conductivity's principal ones, which are found anew at each doping and temperature.", "While one sign of carrier conducts, the coefficient depends on how the relaxation time changes with energy, and not on its length. The second set of values has scattering in proportion to the density of states, which in doped crystals missed measurements by more, nearly always falling short, and sometimes had the wrong sign.", "The highest power factor is sought among the dopings of 10¹⁷ to 10²¹ per cm³ that give the coefficient the carriers' own sign, and leave the Fermi level within 0.5 eV of the gap.", "Doping only moves the Fermi level in the static crystal's bands, which is crude at 10²¹ per cm³. Phonon drag and polarons are left out, and whether the crystal can be so doped or so heated isn't calculated.", "The remaining notes are on the crystal's structure and ground state.", "The gap in r²SCAN is typically 20 to 30% too narrow, by our tests."], "structure": {"cell": {"a": 5.367, "b": 22.275, "c": 7.466, "beta": 110.93}, "sites": [["Mg", "4e", 0.0012, 0.114, 0.1343], ["P", "4e", 0.306, 0.5712, 0.8062], ["P", "4e", 0.3296, 0.1788, 0.5565], ["P", "4e", 0.3962, 0.5358, 0.2013], ["P", "4e", 0.4018, 0.1947, 0.9704], ["O", "4e", 0.0749, 0.5741, 0.6291], ["O", "4e", 0.095, 0.1559, 0.4023], ["O", "4e", 0.1946, 0.1811, 0.0504], ["O", "4e", 0.2101, 0.5467, 0.3011], ["O", "4e", 0.2281, 0.5448, 0.9723], ["O", "4e", 0.2599, 0.1941, 0.737], ["O", "4e", 0.344, 0.6624, 0.4775], ["O", "4e", 0.3442, 0.066, 0.2529], ["O", "4e", 0.4211, 0.6357, 0.8775], ["O", "4e", 0.4425, 0.0367, 0.7013], ["O", "4e", 0.4714, 0.2343, 0.5058]], "relaxed_in": "r²SCAN", "starting_structure": "a measured one from the Crystallography Open Database"}, "values": {"net_doping_per_cm3": [1e+18, 1e+19, 1e+20, 1e+21], "seebeck_coefficient_microvolt_per_K": {"300 K": [-418, -226, -75, null], "600 K": [-507, -311, -133, null], "900 K": [-559, -361, -174, null]}, "seebeck_coefficient_with_scattering_by_density_of_states_microvolt_per_K": {"300 K": [-374, -185, -49, null], "600 K": [-460, -266, -95, null], "900 K": [-510, -314, -132, null]}, "seebeck_coefficient_by_axis_microvolt_per_K": {"best conducting": {"300 K": [-418, -227, null, null], "600 K": [null, null, null, null], "900 K": [null, null, null, null]}, "second": {"300 K": [-417, -225, -75, null], "600 K": [-508, -312, -135, null], "900 K": [-561, -364, -178, null]}, "third": {"300 K": [-417, -225, -75, null], "600 K": [-508, -312, -134, null], "900 K": [-561, -364, -178, null]}}, "conductivity_over_relaxation_time_1e18_per_ohm_m_s": {"300 K": [0.05, 0.5, 4.9, null], "600 K": [0.049, 0.49, 4.8, null], "900 K": [0.048, 0.47, 4.6, null]}, "conductivity_over_relaxation_time_by_axis_1e18_per_ohm_m_s": {"best conducting": {"300 K": [0.055, 0.55, null, null], "600 K": [null, null, null, null], "900 K": [null, null, null, null]}, "second": {"300 K": [0.051, 0.51, 4.9, null], "600 K": [0.05, 0.5, 4.9, null], "900 K": [0.049, 0.48, 4.7, null]}, "third": {"300 K": [0.045, 0.45, 4.4, null], "600 K": [0.044, 0.44, 4.3, null], "900 K": [0.043, 0.43, 4.2, null]}}, "fermi_level_above_the_conduction_band_bottom_eV": {"300 K": [-0.06, 0.01, 0.13, null], "600 K": [-0.18, -0.05, 0.12, null], "900 K": [-0.31, -0.13, 0.09, null]}, "conductivity_mass_in_electron_masses": {"300 K": [0.56, 0.56, 0.58, null], "600 K": [0.57, 0.57, 0.59, null], "900 K": [0.59, 0.59, 0.61, null]}, "seebeck_mass_in_electron_masses": {"300 K": [0.56, 0.56, 0.56, null], "600 K": [0.56, 0.56, 0.56, null], "900 K": [0.55, 0.55, 0.55, null]}, "highest_power_factor_over_relaxation_time_1e10_W_per_m_K2_s": {"300 K": 3.1, "600 K": 8.5, "900 K": 14}, "doping_at_that_power_factor_per_cm3": {"300 K": 4e+19, "600 K": 9e+19, "900 K": 1e+20}, "seebeck_coefficient_at_that_power_factor_microvolt_per_K": {"300 K": -131, "600 K": -138, "900 K": -149}, "gap_of_these_bands_eV": 7.3}, "ground_state": {"method": "r²SCAN", "program": "dft", "energy_above_hull_meV_per_atom": 0, "magnetic_order": "none"}, "notes_on_the_results": {"notes": ["The bands are r²SCAN's, corrected by a fit to HSE06's own levels at 35 k-points. Near the edges the fit misses a point that is left out of it by about 1 meV, on average.", "The bands have a gap of 7.30 eV, against a gap of 6.12 eV in r²SCAN with spin–orbit coupling.", "The sums count the calculated bands' states within 1.2 eV of the band edges, with BoltzTraP2's limit on the Fermi function's argument (fd._FD_XMAX) set to 60. For the second set, our script finds the mean squared velocity at each energy in bins of 0.005 meV, on up to eight randomly shifted k-meshes.", "BoltzTraP2 interpolated the bands from 828 k-points that symmetry leaves distinct, and misses further points near the edges by about 1 meV. The crystal's lattice planes lie up to 22.3 Å apart, so each k-point near a band edge was put on a line of 16 across the zone, at right angles to those planes. As a check, the sums were repeated with lines of half as many, and with a Fourier series that is smoother from one line to the next, each time with other random shifts. That changes the given tables of Seebeck coefficients and conductivities by 4% or less, with a coefficient's size taken as at least 86 μV/K and at most 500. Any that it changes by over 5%, or doesn't give, is null, as is an axis's coefficient wherever its conductivity is. So is any mass or power factor that rests on one, or itself changes by over 10%, or whose best doping isn't settled.", "A Seebeck coefficient is also null where the Fermi level would lie over 0.5 eV beyond the gap, which wasn't calculated."]}, "run_times": {"this_property": ["r²SCAN+SOC single point with band energies, 7 runs (64 atoms, 15 k-points): from 30 s (bands at 5 k-points) to 2.1 min (bands at 43 k-points) on 16 vCPUs, summing to 8.8 min.", "Gaussian-process model of a hybrid's correction to the bands, 3 runs: 1 to 2 s each on 4 vCPUs (AMD EPYC), summing to 5 s.", "HSE06+SOC single point with band energies, 5 runs (64 atoms, 9 k-points, bands at 6 k-points, light settings): 2.8 to 6.6 min each on 32 vCPUs, summing to 20 min.", "r²SCAN+SOC single point with band energies, 16 runs (64 atoms, 15 k-points): from 2.7 min (bands at 43 k-points) to 9.6 min (bands at 42 k-points) on 16 vCPUs (Intel Xeon), summing to 93 min.", "BoltzTraP2, band interpolation and Boltzmann transport, 3 runs (64 atoms, 30 bands): from 31 s (458 irreducible k-points) to 79 s (828 irreducible k-points) on 4 vCPUs (AMD EPYC), summing to 2.8 min.", "Together these used 38 vCPU-hours."]}}